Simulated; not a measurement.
{"formula": "Ca5In2", "space_group": "R-3m", "property": "orbital make-up of the electronic states", "method": {"name": "r²SCAN, with Löwdin's projections of the states", "program": "our DFT code", "known_error": "In our tests on 61 crystals, our DFT code and VASP agreed within 0.05 eV on a centre and 1 point on a share nine times in ten, but another choice of orbitals often changes a share by 10 to 60% of itself, and typically moves a centre by 0.1 eV, or by 0.3 for an early metal's d and 0.7 for a metal's p."}, "notes": ["Our DFT code projects the states on free atoms' orbitals, made orthogonal by Löwdin's method, and our own script averages over energy, so counts and shares are approximate.", "A shell's centre is the mean energy of the middle 80% of its filled states, over all its element's atoms, and its marks are the means around their 10% and 90% points. Its count includes its share of the bonds, so a formally empty shell has one too.", "Energies are from the Fermi level, and states are counted down to −17 eV. A shell may have gaps between its marks, so its centre is a mean and needn't be a level. Weight in a distant band can pull a mark far out, and the centre too.", "Densities of states are of both spins, and are converged to about 5%, except beside narrow peaks and in dips. Those at the Fermi level are averaged over about 0.1 eV, so beside a steep edge they take in its tail.", "The rest of the states lies in shells that aren't named, such as most elements' outer s, or in no orbital, as between the atoms. Most metals' empty p shells aren't projected on, so their neighbours' counts and shares take in part of that weight.", "The empty d shell of Ca is projected on for the shares, and not for the counts.", "The d shell of Ca is wide enough to take in part of the neighbours' states, so its weight at the Fermi level can be too high.", "These states are calculated without spin–orbit coupling, which would split In 5p."], "caution": "The crystal's structure or ground state is in some doubt; see the notes after the results.", "values": {"filled_shells": {"In 5s": {"electrons_per_atom": 1.6, "centre_eV": -5.03, "lower_mark_eV": -5.6, "upper_mark_eV": -3.1}, "In 5p": {"electrons_per_atom": 4.1, "centre_eV": -0.87, "lower_mark_eV": -2.1, "upper_mark_eV": -0.2}}, "states_at_the_fermi_level_per_eV_per_atom": 0.15, "mean_states_per_eV_per_atom_in_ranges_from_the_fermi_level": {"−1.5 to 0 eV": 0.78, "−0.3 to 0 eV": 1.16, "0 to 0.3 eV": 0.1, "0 to 1.5 eV": 0.52}, "shares_at_the_fermi_level_percent": {"Ca 3d": 49, "In 5p": 43, "the rest": 8}, "states_at_the_fermi_level_per_eV_per_atom_of_its_element": {"Ca 3d": 0.1, "In 5s": 0.001, "In 5p": 0.22}}, "structure": {"cell": {"a": 5.523, "c": 26.611}, "sites": [["Ca", "3a", 0, 0, 0], ["Ca", "6c", 0, 0, 0.1334], ["Ca", "6c", 0, 0, 0.3891], ["In", "6c", 0, 0, 0.2581]], "relaxed_in": "r²SCAN", "starting_structure": "a calculated one from the Alexandria database"}, "ground_state": {"method": "r²SCAN", "program": "our DFT code", "energy_above_hull_meV_per_atom": 12, "magnetic_order": "none"}, "notes_on_the_results": {"notes": ["Within 1.5 eV of the Fermi level the density of states, per eV and atom and averaged over about 0.1 eV, is highest (1.61) at −0.20 eV. It stays above half of that from −0.62 to −0.08 eV. Within 1.5 eV of the Fermi level it is lowest (0.087) at +0.10 eV.", "The remaining notes are on the crystal's structure and ground state.", "The ground state's bands, in r²SCAN, touch or overlap only slightly, and that functional can close a real gap."]}, "run_times": {"this_property": ["Our DFT code, r²SCAN single point with density of states, 2 runs (7 atoms, 8×8×8 k-mesh, 14×14×14 k-mesh for the density of states): 13 to 30 s each on 16 vCPUs.", "Of these, the runs added for the analysis of the shells (methods run: r²SCAN) used 8.0 vCPU-minutes.", "Of these, the runs added for the analysis of the Fermi level (methods run: r²SCAN) used 3.5 vCPU-minutes.", "A calculation may also rest on runs that weren't added for it."]}}